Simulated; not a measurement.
{"formula": "Ca3SeO6", "space_group": "R-3", "property": "lattice thermal conductivity", "of": {"temperature_K": 300}, "method": {"name": "the phonons' Boltzmann equation with three-phonon, four-phonon and isotope scattering, and wave-like tunnelling between branches, on forces from r²SCAN", "program": "The DFT code, phono3py 4.13 and FourPhonon 1.3, with our own scripts for the force constants", "known_error": "In our test of r²SCAN near 300 K on 44 crystals that are bonded in three dimensions, it lay typically 13% above single crystals' measured values and 50% above polycrystals', and one in ten was off by a factor of 2."}, "notes": ["The crystal is taken as perfectly ordered, and any mixing of its elements on one kind of site, as in a solid solution, would usually lower the conductivity, and greatly if their masses differ widely.", "The conductivity is a mean over directions, for the perfect lattice as it is at 0 K, whether or not that survives to this temperature.", "The force constants were fitted to the forces in 70 randomly displaced supercells, with Born charges found by perturbation theory with r²SCAN.", "The strongest bonds set the cubic forces' share, which says little of a loosely held atom.", "The carriers' medians are weighted by the heat that each mode carries, and that of the free path needn't be the product of the other two. These medians follow whichever modes still carry the heat, so more scattering can raise them.", "Branches are counted from the lowest at each wavevector.", "The phonons' mesh has 375 wavevectors, and a listed mode's share of the heat is that of all its equivalent wavevectors together. The modes nearest Γ also stand for the longer waves that the mesh misses, so their shares, and those of the lowest frequencies, depend on the mesh.", "Tunnelling between branches is in the conductivity, and is left out of the shares of the heat and of the medians.", "An element's sites are numbered in the order in which the structure lists them.", "Wavevectors q are in the reciprocal axes of the conventional cell.", "The remaining notes are on the crystal's structure and ground state.", "The gap in r²SCAN is typically 20 to 30% too narrow, by our tests."], "values": {"conductivity_W_per_m_K": 8.9, "conductivity_by_axis_W_per_m_K": {"a": 9.2, "b": 9.2, "c": 8.3}, "isotopically_pure_conductivity_W_per_m_K": 9.0, "conductivity_in_100_nm_grains_W_per_m_K": 5.4, "conductivity_by_axis_within_one_100_nm_grain_W_per_m_K": {"a": 5.7, "b": 5.7, "c": 4.9}, "frequency_below_which_heat_is_carried_in_100_nm_grains_cm-1": {"50%": 92, "90%": 186}, "percent_of_heat_by_the_lowest_three_branches_in_100_nm_grains": 71, "lattice_thermal_diffusivity_mm2_per_s": 3.7, "isochoric_heat_capacity_MJ_per_m3_K": 2.4, "heat_carriers": {"median_free_path_nm": 52, "median_speed_km_per_s": 3.5, "median_lifetime_ps": 13, "percent_of_heat_capacity_that_carries_half_the_heat": 0.76}, "frequency_below_which_heat_is_carried_cm-1": {"50%": 72, "90%": 156}, "percent_of_heat_by_frequency_cm-1": {"0 to 40": 18, "40 to 60": 14, "60 to 80": 26, "80 to 100": 12, "100 to 120": 10, "120 to 140": 6, "140 to 160": 3, "160 to 180": 3, "180 to 200": 2, "over 200": 5}, "percent_of_heat_by_branch": {"1": 26, "2": 27, "3": 29, "4": 4, "5": 2, "6": 2, "7 to 60": 10}, "modes_that_carry_the_most_heat": [{"branch": 3, "at": "q = (1/5, 0, 0)", "equivalent_wavevectors": 6, "frequency_cm-1": 61, "speed_km_per_s": 7.1, "lifetime_ps": 25, "percent_of_heat": 7.2}, {"branch": 3, "at": "q = (0, 1/5, 1/5)", "equivalent_wavevectors": 6, "frequency_cm-1": 73, "speed_km_per_s": 6.8, "lifetime_ps": 19, "percent_of_heat": 4.2}, {"branch": 2, "at": "q = (1/5, 0, 0)", "equivalent_wavevectors": 6, "frequency_cm-1": 35, "speed_km_per_s": 4.2, "lifetime_ps": 40, "percent_of_heat": 4.1}, {"branch": 1, "at": "q = (1/5, 0, 0)", "equivalent_wavevectors": 6, "frequency_cm-1": 28, "speed_km_per_s": 3.3, "lifetime_ps": 54, "percent_of_heat": 3.5}, {"branch": 3, "at": "q = (1/5, 0, 1/5)", "equivalent_wavevectors": 6, "frequency_cm-1": 72, "speed_km_per_s": 6.7, "lifetime_ps": 16, "percent_of_heat": 3.3}, {"branch": 3, "at": "q = (0, 0, 1/5)", "equivalent_wavevectors": 2, "frequency_cm-1": 41, "speed_km_per_s": 6.5, "lifetime_ps": 44, "percent_of_heat": 2.7}, {"branch": 2, "at": "q = (1/5, 0, 1/5)", "equivalent_wavevectors": 6, "frequency_cm-1": 42, "speed_km_per_s": 4.0, "lifetime_ps": 31, "percent_of_heat": 2.4}, {"branch": 1, "at": "q = (1/5, 0, 1/5)", "equivalent_wavevectors": 6, "frequency_cm-1": 37, "speed_km_per_s": 3.6, "lifetime_ps": 38, "percent_of_heat": 2.4}], "heat_capacity_weighted_anharmonic_linewidth_percent_of_frequency": 1.5, "cubic_forces_at_classical_thermal_displacements_percent_of_harmonic": 12, "four_phonon_percent_of_heat_carrying_phonons_scattering": 3, "tunnelling_percent_of_conductivity": 5}, "structure": {"cell": {"a": 9.181, "c": 10.778}, "sites": [["Ca", "18f", 0.0391, 0.2689, 0.2072], ["Se", "3a", 0, 0, 0], ["Se", "3b", 0, 0, 0.5], ["O", "18f", 0.026, 0.1716, 0.9016], ["O", "18f", 0.0264, 0.1768, 0.4063]], "relaxed_in": "r²SCAN", "starting_structure": "a calculated one from the Alexandria database"}, "ground_state": {"method": "r²SCAN", "program": "dft", "energy_above_hull_meV_per_atom": 28, "magnetic_order": "none"}, "notes_on_the_results": {"notes": ["The conductivity would be 3% higher without four-phonon scattering, and unchanged in the relaxation-time approximation.", "Our own correction for the longest sound waves, which phono3py's mesh samples poorly, gives 15% of the conductivity.", "The grains' walls are taken to scatter every phonon. The conductivity in grains includes 0.43 W/(m K) of tunnelling, which was calculated again with the walls' scattering added to the modes' widths. The values by axis within one grain include tunnelling.", "Tunnelling isn't calculated again for the mean values without four-phonon scattering and with one isotope of each element, but is held at 0.43 W/(m K).", "By the fitted force constants, the lowest optical mode at Γ is 144 cm⁻¹, with 39% of its kinetic energy on Se (23% on Se1 and 16% on Se2), 33% on Ca and 28% on O (18% on O1); and the lowest mode of the waves that double the cell, at q = (1/2, 0, 1/2), is 88 cm⁻¹, with 43% of its kinetic energy on Ca, 30% on O (25% on O2) and 27% on Se (27% on Se2). A mode can be low because its atoms are heavy, so these shares needn't show which atom is held most loosely.", "A separate calculation of its harmonic spectrum, by frozen waves, found no imaginary mode at its own wavevectors.", "The remaining notes are on the crystal's structure and ground state.", "Another structure of this formula, one built by analogy with a form of Ca₃TeO₆, in space group P2_1/c, lies 18 meV per atom below the crystal."]}, "run_times": {"this_property": ["Drawing of randomly displaced supercells: 2 s on 4 vCPUs (AMD EPYC).", "r²SCAN single point, 68 runs: from 7 s (80 atoms, 4 k-points) to 24 s (100 atoms, 2×2×2 k-mesh) on 16 vCPUs, summing to 14 min.", "r²SCAN single point, 6 runs (60 atoms, 4 k-points): 12 to 15 s each on 4 vCPUs (AMD EPYC), summing to 83 s.", "r²SCAN DFPT permittivity and Born charges with their ground state (20 atoms, 54 k-points, further k-points of its own for the field's response): 13 s on 16 vCPUs (AMD EPYC).", "phono3py and FourPhonon, phonon Boltzmann transport with three-phonon scattering and randomly sampled four-phonon processes, after a fit of force constants to given forces (20 atoms, 375 three-phonon q-points): 4.0 min on 16 vCPUs (Intel Xeon).", "Together these used 5.0 vCPU-hours."]}}